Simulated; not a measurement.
{"what": "The passage of one Nb atom through monolayer 1H-MoS₂ with three empty S columns about one ring.", "series": ["Metals through monolayer 1H-MoS₂ with three empty S columns about one ring (the metal changes)", "Nb through openings in monolayer 1H-MoS₂ (the opening changes)"], "method": "Plane-wave PAW DFT in our DFT code, with a smooth cutoff about 450 eV, Gaussian smearing of 0.01 eV, a dipole correction and a search for lower electronic states at each minimum and top. Structures, and every value that names no other method, are from r²SCAN+rVV10 on Γ alone, at its own lattice constant. The values of HSE06+rVV10, rev-vdW-DF2, RPBE are single points at those structures, and not their own minima or saddles. HSE06's rVV10 has our DFT code's own fitted damping. RPBE has no dispersion. Each value under energies includes the change that r²SCAN+rVV10 gave on a Γ-centred 3×3 k-mesh. The periodic cell is neutral, with one guest, and the sheet free-standing, with no substrate, metal film or field. Energies are static, with no zero-point or thermal terms, and with collinear spin and no spin–orbit coupling.", "search": "The learned potential PET-MAD-S 1.6 proposed the structures: it dropped the atom on up to ten spots of each face (or of one, where they're alike) and put it at 16 random places in the sheet, all within 2.4 Å of the defect's middle, and relaxed 4 ways through, of which 2 had their minima relaxed in DFT. The minima and tops given here were then relaxed in r²SCAN+rVV10, with every atom free and the cell fixed, the tops by a climbing elastic band. The atom was also dropped into the widest channel in r²SCAN+rVV10 itself. The path is the lowest over all those hops, which may be joined through copies by symmetry. Hops that looked far lower than the highest weren't climbed. No path was tried on which the atom stays behind in place of one of the sheet's, so a lower route may exist.", "lab_check": "The barriers are unchecked, as we found no measured one for a metal's passage through a known opening. Against related measurements, mostly on supported sheets or bulk crystals, r²SCAN+rVV10 missed two of our marks. Taking a top under the free atom's energy plus 0.3 eV as passable, it gave 4 of 5 reported outcomes (3 of them inferred with DFT's help), but not the only one that was blocked, Au at bilayer silica. For K on graphene it gave a binding 46% (0.46 eV) stronger, and a height just over 7% lower, than those on graphite, against marks of 25% and 7%. It met our marks on 6 bond lengths in graphene's holes (1.2% off on average; 4 are EXAFS fits of N-doped carbon powders) and on adatoms' sites and magnetism (5 of 6 right, but not Co's site).", "known_errors": "The search can miss a lower path or minimum. A second one, with other random starts and twice the effort, moved 5 of 58 random cases' barriers by over 0.1 eV: one down by 0.4 eV (53%), and four up by 8 to 14%. Another learned potential led DFT to a barrier over 0.1 eV lower in 2 of 27 (by 4 to 5%), and to such a deeper minimum in 1 of 28 (by 7% of its binding). Cells about twice as large moved 10 barriers by 0.05 eV on average (1.5% of their mean, but 45% of the smallest), and their binding energies by up to 7%, though the cases that depend most on the k-mesh weren't among them. In 4 cases VASP, on the same structures, differed by up to 0.02 eV in the barrier (at most 8%) and up to 0.13 eV in the binding energy (29% of that one).", "definitions": "A minimum counts if the guest has pulled none of the sheet's atoms from its place and lies within 3.2 Å of the defect's axis, or else only where no other was found. A landing is the lowest such one that an atom dropped from that side relaxed into, which can lie within the sheet, or at which the proposed paths stopped at over 2.1 Å from the middle on that side, if the way from there has the same top. A barrier is the path's top over that landing, so it leaves out the energy to get away again afterwards. The binding energy is the free atom's and the empty sheet's, less that of the deepest minimum that counts, which needn't lie on the path. A height is over the sheet's middle plane, as that lies about the atom. The solid metal is bcc Nb.", "empty_sheet": {"cell": "Mo27S48", "unstrained_lattice_constant_A": 3.172, "faces_are_alike": true, "widest_straight_channel_radius_to_the_nuclei_A": 1.84, "cell_moment_muB": {"r²SCAN+rVV10": 2.0, "HSE06+rVV10": 2.0, "rev-vdW-DF2": 0.0, "RPBE": 2.0}, "highest_filled_and_lowest_empty_level_from_the_upper_vacuum_eV": {"r²SCAN+rVV10": [-5.76, -5.4], "HSE06+rVV10": [-6.04, -5.14]}, "about": "This is the lowest form that was found from starts near the plain cut. One whose atoms have hopped to other sites could be lower.", "largest_move_as_the_opening_relaxed_A": 0.34}, "free_atom_moment_muB": {"r²SCAN+rVV10": 5.0, "HSE06+rVV10": 5.0, "rev-vdW-DF2": 5.0, "RPBE": 5.0}, "outcome": "In r²SCAN+rVV10 the opening holds the atom 4.4 eV more tightly than the perfect sheet does, so getting away costs more than passing.", "energies": {"barrier_from_above_eV": {"r²SCAN+rVV10": 2.39, "HSE06+rVV10": 2.33, "rev-vdW-DF2": 2.18, "RPBE": 2.53}, "binding_energy_eV": {"r²SCAN+rVV10": 7.04, "HSE06+rVV10": 7.1, "rev-vdW-DF2": 7.68, "RPBE": 6.53}, "top_over_the_free_atom_eV": {"r²SCAN+rVV10": -4.65, "HSE06+rVV10": -4.77, "rev-vdW-DF2": -5.49, "RPBE": -4.01}, "deepest_minimum_over_the_solid_metal_eV": {"r²SCAN+rVV10": -0.27}, "top_over_the_solid_metal_eV": {"r²SCAN+rVV10": 2.12}, "deepest_minimum_over_an_adatom_on_the_perfect_sheet_eV": {"r²SCAN+rVV10": -4.38, "HSE06+rVV10": -4.42, "rev-vdW-DF2": -4.71, "RPBE": -4.38}, "top_over_an_adatom_on_the_perfect_sheet_eV": {"r²SCAN+rVV10": -1.99, "HSE06+rVV10": -2.09, "rev-vdW-DF2": -2.53, "RPBE": -1.85}}, "rates": {"about": "log₁₀ of the passages a second of an atom at the upper landing, by Arrhenius's law with an assumed, and not calculated, attempt frequency of 10¹³ per second. It leaves out getting away on the far side, and the atom's leaving by easier ways.", "at_100_C": {"r²SCAN+rVV10": -19.3, "HSE06+rVV10": -18.5, "rev-vdW-DF2": -16.4, "RPBE": -21.2, "spread_in_decades": 4.7}, "at_400_C": {"r²SCAN+rVV10": -4.9, "HSE06+rVV10": -4.4, "rev-vdW-DF2": -3.3, "RPBE": -5.9, "spread_in_decades": 2.6}}, "landing_from_above": {"height_A": 1.55, "nearest_neighbours_A": {"Mo": [2.55, 2.56, 2.58], "S": [2.68, 2.86]}, "guest_hirshfeld_moment_muB": 0.03, "guest_bader_charge_e": 0.81, "sheet_bonds_opened": ["Mo–Mo from 2.84 to 3.58 Å"], "largest_move_of_a_sheet_atom_A": 0.61, "cell_moment_muB": {"r²SCAN+rVV10": 1.0, "HSE06+rVV10": 1.0, "rev-vdW-DF2": 1.0, "RPBE": 1.0}, "highest_filled_and_lowest_empty_level_from_the_upper_vacuum_eV": {"r²SCAN+rVV10": [-5.47, -5.02], "HSE06+rVV10": [-5.81, -4.89]}}, "top_of_the_path": {"height_A": -0.0, "nearest_neighbours_A": {"Mo": [2.28, 2.4, 2.41, 3.18]}, "guest_hirshfeld_moment_muB": 0.08, "guest_bader_charge_e": 0.64, "sheet_bonds_opened": ["Mo–Mo from 2.84 to 3.36 Å", "Mo–Mo from 2.81 to 3.90 Å", "Mo–Mo from 2.84 to 4.14 Å"], "largest_move_of_a_sheet_atom_A": 0.95, "cell_moment_muB": {"r²SCAN+rVV10": 1.0, "HSE06+rVV10": 1.0, "rev-vdW-DF2": 1.0, "RPBE": 1.0}, "highest_filled_and_lowest_empty_level_from_the_upper_vacuum_eV": {"r²SCAN+rVV10": [-5.74, -5.4], "HSE06+rVV10": [-6.11, -5.38]}, "energy_of_bending_the_sheet_alone_eV": 1.55}, "path": {"about": "From above to below, in r²SCAN+rVV10, without the finer mesh. Energies count from the landing from above, and the images' include the smearing's entropy.", "steps": [{"minimum_eV": 0.0, "height_A": 1.55, "nearest_neighbours_A": {"Mo": [2.55, 2.56, 2.58], "S": [2.68, 2.86]}}, {"hop": "climbed", "top_eV": 0.0, "images_height_A": [1.55, 1.55, 1.55, 1.54, 1.55], "images_eV": [0.0, 0.0, 0.0, 0.0, 0.0], "images_cell_moment_muB": [1.0, 1.0, 1.0, 1.0, 1.0]}, {"minimum_eV": 0.0, "height_A": 1.55, "nearest_neighbours_A": {"Mo": [2.54, 2.57, 2.58], "S": [2.71, 2.82]}}, {"hop": "climbed", "images_height_A": [1.55, 1.27, 0.64, -0.0, -0.63, -1.22, -1.55], "images_eV": [0.0, 0.41, 1.87, 2.15, 1.92, 0.52, 0.0], "images_cell_moment_muB": [1.0, 1.0, 1.0, 1.0, 1.0, 1.0, 1.0]}, {"minimum_eV": 0.0, "height_A": -1.55, "nearest_neighbours_A": {"Mo": [2.54, 2.57, 2.58], "S": [2.71, 2.82]}}, {"hop": "a copy of another by symmetry", "top_eV": 0.0, "images_height_A": [-1.55, -1.54, -1.55, -1.55, -1.55], "images_eV": [0.0, 0.0, 0.0, 0.0, 0.0], "images_cell_moment_muB": [1.0, 1.0, 1.0, 1.0, 1.0]}, {"minimum_eV": 0.0, "height_A": -1.55, "nearest_neighbours_A": {"Mo": [2.55, 2.56, 2.58], "S": [2.68, 2.86]}}], "crosses_this_far_from_the_axis_A": 1.6, "higher_paths_tops_eV": [2.19]}, "structures": {"about": "Cartesian positions in Å, from r²SCAN+rVV10, of the guest and of 24 of the sheet's atoms about its way.", "cell": [[14.276, 8.242, 0.0], [-14.276, 8.242, 0.0], [0.0, 0.0, 17.0]], "empty": ["Mo 3.05 1.74 0.00", "S -3.13 3.54 1.55", "S -3.13 3.54 -1.55", "Mo 0.00 1.65 0.00", "Mo -1.56 4.42 0.00", "S 0.00 3.32 1.59", "S 0.00 3.32 -1.59", "Mo 1.56 4.42 0.00", "S 3.13 3.54 1.55", "S 3.13 3.54 -1.55", "Mo -3.07 -3.56 0.00", "S -1.51 -4.49 1.54", "S -1.51 -4.49 -1.54", "Mo 0.00 -3.51 0.00", "Mo -1.57 -0.68 0.00", "Mo 1.57 -0.68 0.00", "S 2.95 -1.66 1.58", "S 2.95 -1.66 -1.58", "Mo -4.66 -0.88 0.00", "S -2.95 -1.66 1.58", "S -2.95 -1.66 -1.58", "S -4.67 0.93 1.55", "S -4.67 0.93 -1.55", "Mo -3.05 1.74 0.00"], "landing_from_above": ["Nb -1.51 0.76 1.48", "Mo 3.08 1.76 0.00", "S -3.18 3.60 1.53", "S -3.15 3.67 -1.63", "Mo 0.32 1.58 -0.15", "Mo -1.57 4.43 -0.01", "S -0.03 3.20 1.57", "S 0.01 3.42 -1.61", "Mo 1.55 4.44 0.02", "S 3.13 3.55 1.56", "S 3.15 3.58 -1.52", "Mo -3.09 -3.58 -0.02", "S -1.52 -4.49 1.55", "S -1.53 -4.53 -1.55", "Mo -0.02 -3.52 -0.02", "Mo -1.22 -1.12 -0.24", "Mo 1.50 -0.71 0.01", "S 2.92 -1.67 1.60", "S 2.90 -1.67 -1.57", "Mo -4.62 -0.85 -0.02", "S -2.77 -1.61 1.53", "S -3.00 -1.75 -1.65", "S -4.69 0.95 1.54", "S -4.75 0.90 -1.62", "Mo -3.20 1.85 -0.08"], "top_of_the_path": ["Nb -1.41 0.83 0.00", "Mo 3.17 1.99 0.00", "S -3.16 3.70 1.60", "S -3.16 3.70 -1.60", "Mo 0.81 1.79 0.00", "Mo -1.55 4.43 0.00", "S 0.13 3.42 1.59", "S 0.13 3.42 -1.59", "Mo 1.65 4.59 0.00", "S 3.22 3.72 1.59", "S 3.22 3.72 -1.60", "Mo -3.16 -3.72 0.00", "S -1.60 -4.64 1.59", "S -1.60 -4.64 -1.59", "Mo -0.13 -3.72 0.00", "Mo -1.20 -1.55 0.00", "Mo 1.31 -0.81 0.00", "S 2.89 -1.67 1.55", "S 2.89 -1.67 -1.55", "Mo -4.62 -0.88 0.00", "S -2.93 -1.83 1.60", "S -2.93 -1.83 -1.59", "S -4.79 0.88 1.60", "S -4.79 0.88 -1.60", "Mo -3.40 1.96 0.00"]}, "run_times": ["relaxation with r²SCAN+rVV10 in our DFT code (3 atoms): 6 s on 8 vCPUs (AMD EPYC).", "starting structures, relaxed by the learned potential PET-MAD-S 1.6 (75 atoms): 55 s on 4 vCPUs (AMD EPYC).", "r²SCAN+rVV10 relaxations in our DFT code, with searches for lower electronic states, 24 runs (75 to 76 atoms): 313 to 1,424 s each on 16 vCPUs (AMD EPYC, Intel Xeon).", "a search for resting places and paths, by the learned potential PET-MAD-S 1.6 (76 atoms): 714 s on 8 vCPUs (Intel Xeon).", "r²SCAN+rVV10 climbing elastic band in our DFT code, with a search for lower electronic states at its top, 3 runs (76 atoms): 1,097 to 2,682 s each on 16 vCPUs (AMD EPYC, Intel Xeon).", "single points in our DFT code, with searches for lower electronic states, by r²SCAN+rVV10, rev-vdW-DF2, RPBE, 4 runs (1 to 76 atoms): 61 to 845 s each on 16 vCPUs (AMD EPYC).", "HSE06+rVV10 single point in our DFT code, started from r²SCAN+rVV10's, with searches for lower electronic states, 2 runs (76 atoms): 33 to 79 s each on one H100.", "single points in our DFT code, with searches for lower electronic states, by r²SCAN+rVV10 (75 atoms): 226 s on 16 vCPUs (AMD EPYC).", "HSE06+rVV10 single point in our DFT code, started from r²SCAN+rVV10's, with searches for lower electronic states, 2 runs (1 to 75 atoms): 25 to 61 s each on one H200.", "r²SCAN+rVV10 relaxation of the solid metal in our DFT code (1 atoms): 9 s on 8 vCPUs (AMD EPYC)."]}